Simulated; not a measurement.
{"formula": "In7GaO12", "space_group": "C2/c", "property": "point defect", "of": {"defect": "In on Ga's site"}, "method": {"name": "HSE06 supercell at one k-point, with the atoms held where r²SCAN left them after a search in PBEsol, and corrected for its size", "program": "VASP 6.6.1, with our DFT code for the band gap and the permittivities, and pydefect 0.10.1 for the correction", "known_error": "This sort of defect wasn't checked systematically, but donors' levels deeper than 0.1 eV were 0.3 eV from measured ones on average, and anion vacancies' 0.5 eV."}, "notes": ["Charges from +2 to −2 were calculated, in a supercell of 80 atoms whose images lie 10.0 Å apart. There, at one mean-value k-point, away from Γ, VASP relaxed 14 defect structures with PBEsol, and then, with r²SCAN, the best at each charge that the defect held. A relaxation stops, often at its first step in the second functional, once it is predicted to gain under 4 meV more in the first or 8 meV in the second, and that gain is counted. One that runs out of steps may have up to 50 meV left. The size correction (after Kumagai and Oba) uses a static permittivity of 10.8 to 11.0 by axis.", "An electron that might trap itself beside it wasn't sought.", "The remaining notes are on the crystal's structure and ground state.", "The gap of an oxide of Zn, Cd, In or tetravalent Sn in r²SCAN is often half the real one."], "caution": "Some of these results are doubtful; see the notes after them.", "structure": {"cell": {"a": 14.171, "b": 10.045, "c": 10.043, "beta": 134.84}, "sites": [["In", "4a", 0, 0, 0], ["In", "4e", 0, 0.2204, 0.25], ["In", "4e", 0, 0.7093, 0.25], ["In", "8f", 0.2148, 0.2512, 0.7178], ["In", "8f", 0.2446, 0.4973, 0.5299], ["Ga", "4b", 0, 0.5, 0], ["O", "8f", 0.0841, 0.3729, 0.4545], ["O", "8f", 0.098, 0.1341, 0.7419], ["O", "8f", 0.1269, 0.3665, 0.0392], ["O", "8f", 0.1336, 0.4155, 0.7617], ["O", "8f", 0.1346, 0.1396, 0.2293], ["O", "8f", 0.1398, 0.0983, 0.5065]], "relaxed_in": "r²SCAN", "starting_structure": "an ordered model of a disordered alloy, made by putting other elements into a structure from the Materials Project or the Crystallography Open Database and relaxing it with the learned potential PET-OMat"}, "values": {"stable_charges": null, "transition_levels": null}, "ground_state": {"method": "r²SCAN", "program": "our DFT code", "energy_above_hull_meV_per_atom": 19, "magnetic_order": "none"}, "notes_on_the_results": {"notes": ["VASP then ran HSE06 on two of the defect's structures and on the perfect cell, with the atoms held. Those are the states that were stable in r²SCAN or might become so, and the hybrid hasn't tested any other charge. The valence-band top is the perfect cell's highest level, moved by r²SCAN's step from its k-point to the true top, and the gap of 2.7 eV is HSE06's by our DFT code.", "Its levels in HSE06 aren't settled, since the study in r²SCAN, with self-interaction taken out, traps a hole on it, and the hybrid binds it less than that study does, and by under 0.6 eV if at all, on a structure from that study.", "Counting from the valence-band top, the study from r²SCAN's energies, in the same gap, has (+1/0) at 0.45 eV. That study's energy at a charge of +1 isn't plain r²SCAN's, whose self-interaction tends to spread a carrier. The trapped hole's energy is taken from its orbital, as calculated in the same structure without that carrier. Not all of that study's levels are settled.", "These further numbers aren't settled. By HSE06's own states, at +1 and 0, (+1/0) lies 0.19 eV above the valence-band top."]}, "run_times": {"this_property": ["Our DFT code, r²SCAN single point (40 atoms, 24 k-points): 13 s on 4 vCPUs (AMD EPYC).", "Our DFT code, HSE06 single point with band energies (40 atoms, 3×3×3 k-mesh, bands at 3 k-points): 5.2 min on 32 vCPUs (AMD EPYC).", "Our DFT code, r²SCAN single point with band energies (40 atoms, 32 k-points, bands at 4 k-points): 14 s on 16 vCPUs (AMD EPYC).", "Our DFT code, r²SCAN DFPT Γ-point phonons, permittivity and Born charges with their ground state (40 atoms, 3×3×3 k-mesh, further k-points of its own for the field's response): 6.8 min on 16 vCPUs (AMD EPYC).", "pydefect, finite-size charge corrections, 20 runs: 2 to 6 s each on 4 vCPUs (AMD EPYC), summing to 51 s.", "Its runs, timed or not, include those on the perfect crystal, and the semilocal search for the defect's structures."]}}